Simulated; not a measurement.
{"formula": "Li2Mn(CO3)(PO4)", "space_group": "P2_1/m", "property": "refractive index and optical absorption", "method": {"name": "r²SCAN+U by independent particles, moved to HSE06's gap, without excitons, local fields, phonons or spin–orbit coupling", "program": "dft", "known_error": "We have no test on magnets, and in our tests on 54 other crystals with direct gaps over 1.2 eV, it missed the refractive index measured below the gap by 3% on average."}, "notes": ["The onsets share the error of HSE06's gap. In our tests on 44 magnetic insulators of 3d metals, HSE06 missed the measured gap, mostly an edge of absorption, by 0.7 eV on average, and was usually too wide.", "Coordinates of k are in the reciprocal axes of the conventional cell.", "The remaining notes are on the crystal's structure and ground state.", "In our tests on oxides, the gap in r²SCAN with a U missed measured ones by 0.5 eV on average, and was about as often too wide as too narrow.", "r²SCAN+U can choose the wrong magnetic order, or give one to a crystal that really has none."], "caution": "Some of these results are doubtful; see the notes after them.", "structure": {"cell": {"a": 5.073, "b": 6.204, "c": 8.463, "beta": 91.82}, "sites": [["Li", "4f", 0.2168, 0.0195, 0.2873], ["Mn", "2e", 0.7732, 0.25, 0.1493], ["C", "2e", 0.7163, 0.25, 0.4465], ["P", "2e", 0.2971, 0.25, 0.9304], ["O", "2e", 0.1924, 0.25, 0.0978], ["O", "2e", 0.5026, 0.25, 0.362], ["O", "2e", 0.604, 0.25, 0.9438], ["O", "2e", 0.7305, 0.25, 0.5948], ["O", "2e", 0.9343, 0.25, 0.3645], ["O", "4f", 0.1997, 0.0551, 0.8339]], "relaxed_in": "r²SCAN+U (U = 1.7 eV on Mn)", "starting_structure": "a calculated one from the Materials Project"}, "values": {"refractive_index_at_long_wavelengths": 1.7, "electronic_permittivity": 2.91, "refractive_index_at_589_nm": 1.75, "refractive_index_at_589_nm_by_polarisation": {"at 18° from a": 1.64, "along b": 1.77, "at 20° from c": 1.85}, "birefringence_at_long_wavelengths": 0.168, "birefringence_at_589_nm": 0.205, "abbe_number": 14, "onset_of_direct_absorption_at_1_per_μm_eV": 2.97, "onset_above_band_gap_eV": 0.19, "onset_of_direct_absorption_at_10_per_μm_eV": 3.24, "direct_absorption_at_589_nm_per_μm": 0, "efficiency_of_an_ideal_solar_cell_0.5_μm_thick_by_direct_absorption_percent": 4.2}, "ground_state": {"method": "r²SCAN+U", "program": "dft", "energy_above_hull_meV_per_atom": 28, "magnetic_order": "ferromagnetic", "kind_of_order_is_decided_in_this_method": false}, "notes_on_the_results": {"notes": ["Every transition is moved up by 1.47 eV, which makes the least direct gap 2.94 eV, as in HSE06. The band gap in HSE06 is 2.78 eV, and without phonons nothing is absorbed between the two.", "The transition across r²SCAN+U's least direct gap, at the zone-boundary point k = (0, 0, 0.5), is forbidden or nearly so: its Kane energy 2|p|²/m is under 0.01 eV. The first transition at that point whose mean Kane energy is 1 eV or more lies 2.67 eV higher.", "Some polarisation reaches 1 per μm at 2.95 eV, and at 3.06 eV all of them do, a spread of 0.11 eV. The first polarisation lies along b and the last at 16° from a, 90° apart.", "Up to 10 eV, the mean ε₂, smoothed by 0.1 eV, has 5 peaks, of which the lowest in energy and the most prominent are 1.0 at 3.3 eV, 1.0 at 4.4 eV, 1.6 at 6.6 eV and 3.3 at 9.5 eV.", "Sunlight (AM1.5G) offers 3.2 mA/cm² above the band gap of 2.78 eV, of which a film 500 nm thick on a mirror, with no reflection at its front, absorbs 1.9 by direct transitions. With only the radiative loss of a perfect absorber with that gap, a film's efficiency would be 4.2%. That is as uncertain as the absorption near the edge.", "The shift exceeds the gap that it corrects, so the strength of the absorption near the edge is uncertain. Where that absorption is strong, the index is uncertain too, even at long wavelengths. In a magnet one shift for all transitions is crude, and those within an ion's own shell, which colour many such crystals, are missing.", "The remaining notes are on the crystal's structure and ground state.", "Another structure of this formula, one from the Materials Project in space group P-1, lies 12 meV per atom below the crystal.", "The magnetic order is undecided, since the lowest states are too close to rank with confidence."]}, "run_times": {"this_property": ["HSE06 single point with band energies (24 atoms, 30 k-points, bands at 9 k-points, spin-polarised): 75 s on 16 vCPUs (Intel Xeon).", "r²SCAN+U single point with independent-particle optics (24 atoms, 144 k-points, 36-point k-mesh for the optics, 149 bands, k·p interpolation between the k-points, spin-polarised): 68 s on 16 vCPUs (Intel Xeon).", "r²SCAN+U single point with independent-particle optics (24 atoms, 144 k-points, 1 k-point for the optics, 40 empty bands, spin-polarised): 59 s on 16 vCPUs (Intel Xeon).", "Together these used 54 vCPU-minutes."]}}